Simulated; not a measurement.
{"defect": "a vacancy of O", "place": "3.8 Å from the electrode's outer plane at interface 1, in the amorphous HfO₂", "stack": "amorphous HfO₂ between Ti₃AlC(001) electrodes", "series": ["A vacancy of O, in a stack of amorphous HfO₂ between Ti₃AlC(001) electrodes, by its depth"], "model": "The clean cell has 285 atoms and an area of 139 Å², with sides of 11.8 and 11.8 Å. It repeats the electrode and the oxide with no vacuum, so it's a shorted capacitor with two interfaces, whose outer planes of metal are 18.5 Å apart. The electrode is 5 atomic planes of cubic antiperovskite Ti₃AlC(001), ending in its planes of Ti and Al, as a stand-in for TiAlC. It has r²SCAN's lattice. The oxide has its exact formula, with no further oxygen for the electrode. So thin a glass lies partly in layers along the electrodes. The learned potential PET-MAD melted the oxide and cooled it over 19 ps to its bulk's density, with springs that kept the electrode whole and the layers from mixing. r²SCAN took the lowest of 3 such stacks, tried 14 local disturbances on it (none of the last round lowered it by over 0.06 eV), and relaxed its atoms and period. It is one model, and a real interface has many structures. A barrier comes from a straight line through the oxide's inner potentials, extended towards the metal, though in a glass they can bend. ", "method": "Plane-wave PAW DFT, with waves that fade out about a cutoff of 510 eV and end at 561, a shifted 2×2×1 k-mesh and 0.2 eV of Gaussian smearing, extrapolated to none. The meta-GGA r²SCAN and the screened hybrid HSE06 each relaxed all the atoms, and the meta-GGA LAK is a single point on r²SCAN's structures. Each functional's last run had a search for lower electronic states, and a free spin unless a note says otherwise. A hybrid gives the oxide the widest gap of these, and is the least suited to the metal. The learned potential PET-MAD relaxed 11 starts at this site. r²SCAN relaxed 3 of the resulting forms and the unrelaxed site, and then the lowest with its ions moved as for a higher and a lower charge. HSE06 began from r²SCAN's lowest, from any near rival of another charge, from the unrelaxed site, and with those moves if a level lay near the Fermi level. Before r²SCAN's lowest form was chosen, another learned potential relaxed 64 distortions of the best so far, which gave no new form to try. The lattice is the clean stack's. Every formation energy includes r²SCAN's step to a 4×4×1 mesh, which is −0.00 eV. The oxide's band edges are its bulk's in the same functional, lined up by the potential at its inner atoms. A glass's lie in the tails of its bands. The cell is neutral, so any charge on the defect comes from the electrodes, whose Fermi level sets it. Every value is for this cell's 7.2 × 10¹³ defects per cm², with no correction to a lone defect. Inside the oxide that density favours smaller charges, lowers a positive defect's levels and raises a negative one's. No value has vibrations or temperature.", "known_errors": "Against 10 measured barriers for electrons, in stacks with stoichiometric interfaces, HSE06 was 1.34 eV off on average (42% of their size), mostly too low. That failed our check, as it did no better between like cases than predicting no change. Against 8 measured barriers for electrons, in stacks with oxidised interfaces, HSE06 was 0.80 eV off on average (25% of their size), mostly too low. That failed our check, as it did no better between like cases than predicting no change. A defect's shift of the barrier had the measured sign in 9 of 9 cases in HSE06, as a median over sites, though 7 of those medians were under 0.1 eV. No formation energy or size of a shift was checked. Where this model's barriers differ from a real gate's, a defect inside the oxide can take another charge there, and its energy differs by about its charge times that. In r²SCAN, doubling the cell's area (at one k-point) lowered the formation energies of charged defects inside the oxide by 0.07 to 0.21 eV in HfO₂ (four cases, averaging 3.5% of their mean size) and by 0.4 to 0.5 eV in SiO₂ (three, 23%). It moved two in amorphous Al₂O₃ by −0.1 and +0.7 eV, the second of which had rebuilt the small cell's glass, and two at an interface by up to 0.06 eV. A harder search, from other random starts, agreed within 0.02 eV in 22 of 23 sampled cases, and lowered one O vacancy in a glass by 1.4 eV (23%). Both used only PET-MAD. Further starts from another learned potential lowered 5 of 50 cases by over 0.1 eV, by a median of 0.4 eV (19%) and up to 4.8, and the method says whether this case had those. No search annealed, so a lower form can still be missed, above all in a glass.", "notes": ["In r²SCAN the oxide's inner atoms hold a little charge at the Fermi level, in the tails of the electrode's states or in states of their own.", "With a free spin HSE06 makes a false magnet of this electrode (0.10 μB on its average atom), which its values here include."], "conventions": "A formation energy exchanges atoms with O₂ molecules. Edges and peaks count from the Fermi level, and the near atoms' places from the defect, with z rising through the oxide from interface 1 to 2. The barrier runs from the Fermi level to the oxide's conduction edge, and HSE06's is for its own relaxed stack. The bands' shift fades towards a far electrode because the two are shorted. The barrier's shift follows that of the bands back to the nearer interface, and a positive one raises the electrode's effective work function. A peak is one in the density of Kohn–Sham states on the oxide's atoms near the defect, between −5 and +2.8 eV, and isn't a charge transition level. An orbital of both spins that lay wholly on those atoms would count as two states. The energy of moving this site's O atom elsewhere is the vacancy's formation energy plus that of the O in its new place, in a separate cell with r²SCAN's structure, so the two don't interact. A negative scavenging energy means that the electrode's interior would take it. An O that is added at the interface often takes another's site and pushes that one along it or into the oxide, so its energy depends on this model's structure.", "the_site_in_the_clean_stack_in_r²SCAN": [{"atom": "O201", "bonds_angstrom": ["Hf 2.04", "Hf 2.09", "Hf 2.36", "Hf 2.41"], "bader_charge": -1.35}], "formation_energy_eV": {"HSE06": 6.23, "LAK": 6.45, "r²SCAN": 6.5}, "scavenging_energies_eV": {"between the electrode's inner atoms": {"HSE06": 2.0, "LAK": 2.38, "r²SCAN": 2.14}, "in a vacancy of C that the electrode already has": {"HSE06": 0.65, "LAK": 0.99, "r²SCAN": 0.64}}, "moving_its_O_to_the_nearer_interface_eV": {"HSE06": 1.51, "LAK": 1.74, "r²SCAN": 1.58}, "electron_barrier_of_the_clean_interface_eV": {"HSE06": 1.23, "LAK": 0.94, "r²SCAN": 0.91}, "shift_of_that_barrier_eV": {"HSE06": 0.02, "LAK": 0.03, "r²SCAN": 0.02}, "agreement_of_the_functionals": {"formation_energy": "the same sign in all, with a spread of 0.27 eV, or 4% of its mean size", "shift_of_the_barrier": "within 0.02 eV of zero in some, with a spread of 0.01 eV"}, "relaxed_structure": {"HSE06": {"bonds_angstrom": {"Hf111": {"O106": 2.0, "O247": 2.01, "O263": 2.07, "O245": 2.15, "O259": 2.21, "O164": 2.78}, "Hf170": {"O269": 2.02, "O145": 2.08, "O179": 2.16, "O117": 2.2, "Al87": 3.05}, "Hf239": {"O117": 1.98, "O270": 1.99, "O245": 2.08, "O190": 2.11, "O164": 2.21, "O182": 2.55}, "Hf137": {"O270": 2.03, "O218": 2.04, "O208": 2.06, "O237": 2.13, "O114": 2.2, "O179": 2.2, "O109": 2.79}}, "distances_across_the_vacancy_angstrom": {"Hf111–Hf239": {"now": 3.18, "clean": 3.22}, "Hf170–Hf137": {"now": 3.46, "clean": 3.45}, "Hf170–Hf239": {"now": 3.44, "clean": 3.48}, "Hf111–Hf170": {"now": 3.46, "clean": 3.54}, "Hf239–Hf137": {"now": 3.6, "clean": 3.55}, "Hf111–Hf137": {"now": 4.21, "clean": 4.18}}, "largest_move_of_a_host_atom_angstrom": {"within 5 Å": 0.1, "beyond": 0.04}, "near_atoms_angstrom": {"Hf111": [0.87, 1.52, 0.99], "Hf170": [1.21, -1.1, -1.24], "Hf239": [-0.19, -1.34, 1.89], "O270": [-1.88, -1.38, 0.84], "Hf137": [-2.2, -0.57, -1.0], "O117": [0.64, -2.4, 0.44], "O237": [-1.31, 1.07, -2.02], "O245": [1.47, -0.13, 2.24], "O179": [-0.69, -1.97, -1.8], "O145": [2.04, 0.73, -1.76], "O164": [-1.22, 0.51, 2.52], "O208": [-2.71, 1.08, 0.12], "O259": [-0.95, 2.72, 0.63], "O263": [2.9, 1.3, 0.66], "O106": [1.45, 3.04, -0.16], "O269": [2.82, -2.15, -0.62], "Hf154": [-2.13, 2.71, -1.03], "O247": [0.63, 2.69, 2.6], "O114": [-3.1, -2.58, -0.87], "O190": [-1.27, -2.88, 2.84], "O218": [-3.93, 0.0, -1.91], "O182": [0.53, -1.12, 4.33], "O109": [-4.4, -0.9, 0.69], "Al87": [2.19, -1.98, -3.99]}}, "r²SCAN": {"bonds_angstrom": {"Hf111": {"O106": 2.0, "O247": 2.01, "O263": 2.06, "O245": 2.14, "O259": 2.21, "O164": 2.82}, "Hf170": {"O269": 2.02, "O145": 2.09, "O179": 2.16, "O117": 2.21, "Al87": 3.04}, "Hf239": {"O117": 1.97, "O270": 1.99, "O245": 2.08, "O190": 2.11, "O164": 2.23, "O182": 2.49}, "Hf137": {"O270": 2.04, "O218": 2.04, "O208": 2.06, "O237": 2.14, "O114": 2.19, "O179": 2.19, "O109": 2.8}}, "distances_across_the_vacancy_angstrom": {"Hf111–Hf239": {"now": 3.2, "clean": 3.23}, "Hf170–Hf137": {"now": 3.47, "clean": 3.45}, "Hf170–Hf239": {"now": 3.45, "clean": 3.49}, "Hf111–Hf170": {"now": 3.44, "clean": 3.52}, "Hf239–Hf137": {"now": 3.61, "clean": 3.56}, "Hf111–Hf137": {"now": 4.21, "clean": 4.17}}, "largest_move_of_a_host_atom_angstrom": {"within 5 Å": 0.11, "beyond": 0.04}}}, "electrons": {"HSE06": {"oxide_edges_nearest_the_defect_in_the_clean_stack_eV": {"valence": -4.37, "conduction": 1.19}, "those_edges_as_the_layer_of_defects_shifts_them_eV": {"valence": -4.37, "conduction": 1.19}, "peaks_that_it_adds_in_that_gap": [{"eV": -1.91, "state": "filled", "states_on_the_near_atoms": 0.5, "mostly_on": ["Hf170", "Hf111"]}, {"eV": -1.06, "state": "filled", "states_on_the_near_atoms": 0.9, "mostly_on": ["Hf111", "Hf170", "Hf239"]}], "bader_electrons_gained_by_the_electrode": 0.0, "bader_charges": {"Hf111": 2.26, "Hf170": 1.93, "Hf239": 2.56, "Hf137": 2.66}, "their_changes_from_the_clean_stack": {"Hf111": -0.49, "Hf170": -0.52, "Hf239": -0.18, "Hf137": -0.08}, "spin_on_the_near_atoms_muB": 0.07, "shift_of_the_oxide's_bands_eV_by_distance_from_that_interface": {"4 Å": 0.0, "7 Å": 0.01, "10 Å": 0.01, "12 Å": 0.0, "15 Å": 0.0}}, "LAK": {"oxide_edges_nearest_the_defect_in_the_clean_stack_eV": {"valence": -3.68, "conduction": 0.9}, "those_edges_as_the_layer_of_defects_shifts_them_eV": {"valence": -3.68, "conduction": 0.9}, "peaks_that_it_adds_in_that_gap": [{"eV": -1.71, "state": "filled", "states_on_the_near_atoms": 0.4, "mostly_on": ["Hf170", "Hf111"]}, {"eV": -0.84, "state": "filled", "states_on_the_near_atoms": 1.1, "mostly_on": ["Hf111", "Hf170", "Hf239"]}], "bader_electrons_gained_by_the_electrode": 0.01, "bader_charges": {"Hf111": 2.23, "Hf170": 1.93, "Hf239": 2.58, "Hf137": 2.67}, "their_changes_from_the_clean_stack": {"Hf111": -0.52, "Hf170": -0.53, "Hf239": -0.15, "Hf137": -0.08}, "spin_on_the_near_atoms_muB": 0.03, "shift_of_the_oxide's_bands_eV_by_distance_from_that_interface": {"4 Å": 0.01, "7 Å": 0.01, "10 Å": 0.01, "12 Å": 0.0, "15 Å": 0.0}}, "r²SCAN": {"oxide_edges_nearest_the_defect_in_the_clean_stack_eV": {"valence": -3.58, "conduction": 0.87}, "those_edges_as_the_layer_of_defects_shifts_them_eV": {"valence": -3.57, "conduction": 0.87}, "peaks_that_it_adds_in_that_gap": [{"eV": -1.6, "state": "filled", "states_on_the_near_atoms": 0.4, "mostly_on": ["Hf170", "Hf111"]}, {"eV": -0.75, "state": "filled", "states_on_the_near_atoms": 1.0, "mostly_on": ["Hf111", "Hf170", "Hf239"]}], "bader_electrons_gained_by_the_electrode": 0.01, "bader_charges": {"Hf111": 2.23, "Hf170": 1.87, "Hf239": 2.52, "Hf137": 2.61}, "their_changes_from_the_clean_stack": {"Hf111": -0.48, "Hf170": -0.51, "Hf239": -0.17, "Hf137": -0.09}, "spin_on_the_near_atoms_muB": 0.01, "shift_of_the_oxide's_bands_eV_by_distance_from_that_interface": {"4 Å": 0.0, "7 Å": 0.01, "10 Å": 0.01, "12 Å": 0.0, "15 Å": 0.0}}}, "run_times": ["search of the defect's forms with the learned potential PET-MAD, 5 runs (284 to 286 atoms): 180 to 466 s each on 16 vCPUs (AMD EPYC, Intel Xeon).", "relaxation with r²SCAN (285 atoms): 162 s on 16 vCPUs (AMD EPYC).", "single point with r²SCAN, 7 runs (284 to 286 atoms): 2,310 to 4,754 s each on 32 vCPUs (AMD EPYC, Intel Xeon).", "relaxation with r²SCAN, 21 runs (284 to 286 atoms): 930 to 3,264 s each on 32 vCPUs (AMD EPYC, Intel Xeon).", "relaxations with a learned potential, and not DFT, 5 runs (284 to 286 atoms): 6 to 14 s each on one shared H100.", "single point with r²SCAN, 6 runs (284 to 286 atoms): 103 to 148 s each on one H200.", "single point with HSE06, 9 runs (284 to 286 atoms): 103 to 978 s each on one H200.", "relaxation with HSE06, 5 runs (284 to 285 atoms): 176 to 276 s each on one H200.", "single point with LAK, 6 runs (284 to 286 atoms): 2,694 to 4,637 s each on 32 vCPUs (AMD EPYC, Intel Xeon).", "survey of an interstitial's places with the learned potential PET-MAD, 2 runs (286 atoms): 98 to 179 s each on 16 vCPUs (AMD EPYC, Intel Xeon).", "single point with PBEsol, 5 runs (284 to 286 atoms): 959 to 1,430 s each on 32 vCPUs (AMD EPYC, Intel Xeon)."]}